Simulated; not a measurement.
{"formula": "NaTl2GaI4", "space_group": "P2/m", "property": "Bader charges", "method": {"name": "r²SCAN+rVV10, with Bader's analysis of the density", "program": "our DFT code", "known_error": "In our tests on over 100 crystals, our DFT code's and VASP's mean charges of an element differed by 0.01 e in the median, and by about 0.3 e at most, in perchlorates, where our DFT code's match a calculation with all the electrons."}, "notes": ["Sites are numbered by element in the order of the structure's list, and are given only where an element's atoms differ by 0.05 e or more.", "A Bader charge is not an oxidation state: in a salt it's usually smaller, and in an alloy it also counts how the atoms share the space.", "Our own script averages the atoms' charges, and gives any maximum of the density on a bond between two like atoms of a non-metal or metalloid to those atoms.", "The values leave out spin–orbit coupling.", "The remaining notes are on the crystal's structure and ground state.", "Without spin–orbit coupling, the gap in r²SCAN+rVV10 of a halide of Tl or Pb is typically about 10% too narrow.", "With spin–orbit coupling a gap in r²SCAN+rVV10 is usually too narrow, so it needn't be nearer the real one than the gap without."], "values": {"mean_charges_e": {"Na": 0.87, "Tl": 0.58, "Ga": 0.56, "I": -0.65}, "charges_of_unlike_sites_e": {"I1": -0.62, "I2": -0.68}, "mean_basin_volumes_Å3": {"Na": 10.5, "Tl": 33.4, "Ga": 24.6, "I": 50.0}}, "structure": {"cell": {"a": 8.147, "b": 4.688, "c": 8.349, "beta": 108.86}, "sites": [["Na", "1a", 0, 0, 0], ["Tl", "1f", 0, 0.5, 0.5], ["Tl", "1g", 0.5, 0, 0.5], ["Ga", "1e", 0.5, 0.5, 0], ["I", "2m", 0.2538, 0, 0.7726], ["I", "2n", 0.2382, 0.5, 0.2252]], "relaxed_in": "r²SCAN+rVV10", "starting_structure": "a calculated one from the Alexandria database"}, "ground_state": {"method": "r²SCAN+rVV10", "program": "our DFT code", "energy_above_hull_meV_per_atom": 60, "magnetic_order": "none"}, "run_times": {"this_property": ["Our DFT code, r²SCAN+rVV10 single point with Bader charges (8 atoms, 120 k-points): 29 s on 4 vCPUs (Intel Xeon)."]}}